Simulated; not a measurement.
{"formula": "HfPdPtGa", "space_group": "F-43m", "property": "optical response and colour of a metal", "method": {"name": "r²SCAN", "program": "dft", "known_error": "In our tests on 21 metals, its reflectance near 633 nm missed the measured one by 4 percentage points in the median, but by 19 to 28 in copper, TiN and AuAl₂, and in an earlier test by 38 in VN."}, "notes": ["The spectrum is that of independent particles, without local fields or spin–orbit coupling. The free electrons' damping isn't calculated, but taken as 0.1 eV. The transitions between bands are smeared by 0.1 eV, and their lifetimes, which would smooth peaks and dips, are left out.", "A reflectance is a flat surface's at normal incidence, and the colour is that of its mirror reflection in daylight. They and ε are means over polarisations. The film is free-standing and has that mean ε, and the sunlight is AM1.5G. The sphere is far smaller than the wavelength, and a value for a range is a mean over photon energy. The dip is the lowest clear local minimum from 390 to 750 nm, and its place is only rough.", "The lowest plasmon is taken as the first energy at which ε₁ rises through zero with an ε₂ under 2, or under 5 if that zero is sharp. The strongest peak of energy loss can lie far higher. Over 8 eV ε₁ often grazes zero, so the plasmon can be many eV wide, and another zero could have counted. Its energy hasn't been tested against measurement."], "structure": {"cell": {"a": 6.395}, "sites": [["Hf", "4a", 0, 0, 0], ["Pd", "4c", 0.25, 0.25, 0.25], ["Pt", "4d", 0.75, 0.75, 0.75], ["Ga", "4b", 0.5, 0.5, 0.5]], "relaxed_in": "r²SCAN", "starting_structure": "a calculated one from the Alexandria database"}, "values": {"unscreened_plasma_energy_of_free_electrons_eV": 4.91, "lowest_plasmon_eV": 13.92, "interband_onset_eV": null, "reflectance_percent": {"450 nm": 40, "550 nm": 38, "633 nm": 47, "650 nm": 52}, "permittivity_at_633_nm": {"ε1": -2.5, "ε2": 8.3}, "dip_in_reflectance": {"wavelength_nm": 580, "reflectance_percent": 37}, "interband_ε2": {"0.5 eV": 49, "0.75 eV": 32, "1 eV": 44, "1.25 eV": 32, "1.5 eV": 17, "2 eV": 7.8, "3 eV": 10, "5 eV": 11}, "plasmonic_quality_−ε1/ε2_at_633_nm": 0.31, "colour_CIELAB": {"L*": 69, "a*": 3, "b*": 0, "C*": 3}, "sunlight_absorbed_by_an_opaque_piece_percent": 43, "daylight_through_a_10_nm_film_percent": 41, "absorption_of_a_small_sphere_in_water_um2_per_um3": {"400 to 700 nm": 20, "700 to 1350 nm": 5.7}, "mean_interband_ε2_from_800_to_2500_nm": 34}, "ground_state": {"method": "r²SCAN", "program": "dft", "energy_above_hull_meV_per_atom": 100, "magnetic_order": "none"}, "notes_on_the_results": {"notes": ["The mean ε₁ first rises through zero at 2.04 eV, but with an ε₂ of 8.1 that is too damped to count as a plasmon. The lowest zero that is sharp, or has little loss, is the plasmon at 13.92 eV.", "Up to 8 eV, the mean ε₂ of the transitions between bands has local peaks of 44 at 1.0 eV, 11 at 2.6 eV, 16 at 3.8 eV and 15 at 5.3 eV. It is already over 1 at 0.3 eV, the lowest energy that is looked at, so no onset is given. A clear window, in which it stays under 1 just above the plasmon, is looked for only where the plasmon lies under 5 eV.", "Between 0.5 and 5 eV, a small sphere of it in water absorbs with its most prominent peak at 3.12 eV, where its cross-section for each volume is 26 μm² per μm³ and ε is 2.5 + 8.5i. The sphere's plasmon needs ε₁ near −3.5 and a small ε₂."]}, "run_times": {"this_property": ["r²SCAN single point with independent-particle optics (4 atoms, 1,024 k-points, 75 bands, k·p interpolation between the k-points): 37 s on 4 vCPUs (Intel Xeon)."]}}